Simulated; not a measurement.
{"formula": "C12H11Cl2N5O2", "space_group": "P-1", "property": "effective masses", "method": {"name": "r²SCAN+rVV10 without spin–orbit coupling or phonons, as the bare bands' conductivity masses, averaged over each edge's carriers at 300 K", "program": "The DFT code and BoltzTraP2 26.3.1"}, "notes": ["A carrier's mass is the harmonic mean over directions.", "The distance to the next band is the least at one k-point, among the states within 0.1 eV of the edge.", "A density-of-states mass gives the effective density of states at 300 K, and can lie under the conductivity mass where a band isn't parabolic.", "Values are capped at 50 mₑ. A heavier mass is only rough, and the interpolation's noise can make it far too light.", "Coordinates of k are in the reciprocal axes of the conventional cell.", "The remaining notes are on the crystal's structure and ground state.", "In a crystal of molecules, the gap in r²SCAN+rVV10 was typically 35 to 45% narrower than by G₀W₀ in our tests."], "structure": {"cell": {"a": 5.921, "b": 8.228, "c": 14.34, "alpha": 99.48, "beta": 101.34, "gamma": 93.6}, "sites": [["C", "2i", 0.0395, 0.1615, 0.3816], ["C", "2i", 0.0798, 0.909, 0.276], ["C", "2i", 0.1076, 0.1675, 0.6964], ["C", "2i", 0.1313, 0.8603, 0.9126], ["C", "2i", 0.1391, 0.6384, 0.1654], ["C", "2i", 0.1511, 0.9156, 0.5928], ["C", "2i", 0.1534, 0.0751, 0.3169], ["C", "2i", 0.2016, 0.8202, 0.2064], ["C", "2i", 0.2226, 0.0807, 0.6318], ["C", "2i", 0.3472, 0.115, 0.9083], ["C", "2i", 0.3978, 0.4069, 0.1646], ["C", "2i", 0.4391, 0.5371, 0.6882], ["H", "2i", 0.0394, 0.1169, 0.1254], ["H", "2i", 0.0278, 0.4049, 0.8221], ["H", "2i", 0.1528, 0.7291, 0.8952], ["H", "2i", 0.1294, 0.6181, 0.0876], ["H", "2i", 0.1691, 0.296, 0.7246], ["H", "2i", 0.1398, 0.8955, 0.9899], ["H", "2i", 0.3005, 0.1371, 0.2983], ["H", "2i", 0.3692, 0.1418, 0.6123], ["H", "2i", 0.3418, 0.3527, 0.0886], ["H", "2i", 0.3278, 0.5427, 0.6198], ["H", "2i", 0.3994, 0.8892, 0.8355], ["O", "2i", 0.2359, 0.2028, 0.9557], ["O", "2i", 0.4758, 0.8027, 0.121], ["N", "2i", 0.3162, 0.5415, 0.2073], ["N", "2i", 0.316, 0.9511, 0.8838], ["N", "2i", 0.3654, 0.9046, 0.183], ["N", "2i", 0.4191, 0.5796, 0.3021], ["N", "2i", 0.446, 0.647, 0.7707], ["Cl", "2i", 0.135, 0.3659, 0.4296], ["Cl", "2i", 0.2945, 0.8088, 0.5125]], "relaxed_in": "r²SCAN+rVV10", "starting_structure": "a measured one from the Crystallography Open Database"}, "values": {"electron_mass_mₑ": 13, "electron_masses_by_direction_mₑ": {"at 4° from a": 5.0, "at 6° from [111]": 38, "at 23° from b": "over 50"}, "electron_density_of_states_mass_mₑ": 13, "effective_density_of_conduction_states_at_300_K_per_cm3": 1.1e+21, "conduction_bottom_at": "zone-boundary point k = (0.5, 0, 0)", "distance_to_the_next_conduction_band_eV": 0.0, "hole_mass_mₑ": 8.2, "hole_masses_by_direction_mₑ": {"along a": 2.9, "at 5° from b": "over 50", "at 3° from the normal to the ab plane": "over 50"}, "hole_density_of_states_mass_mₑ": 6.9, "effective_density_of_valence_states_at_300_K_per_cm3": 4.6e+20, "valence_top_at": "zone-boundary point k = (0, 0.5, 0)", "distance_to_the_next_valence_band_eV": 0.29}, "ground_state": {"method": "r²SCAN+rVV10", "program": "dft", "energy_above_hull_meV_per_atom": 351, "magnetic_order": "none"}, "notes_on_the_results": {"notes": ["Electrons, whose edge lies at the zone-boundary point k = (0.5, 0, 0): 4.96 mₑ at 4° from a, 38.3 at 6° from [111] and 190 at 23° from b, with a harmonic mean of 12.9. Their density-of-states mass, with all bands and valleys, is 12.5 mₑ. At the edge's own wavevector, the next band lies 0.01 eV higher. Among the states within 0.1 eV of the edge, that vertical distance falls to zero.", "Holes, whose edge lies at the zone-boundary point k = (0, 0.5, 0): 2.85 mₑ along a, 88 at 5° from b and 410 at 3° from the normal to the ab plane, with a harmonic mean of 8.23. Their density-of-states mass, with all bands and valleys, is 6.93 mₑ. At the edge's own wavevector, the next band lies 0.35 eV lower. Among the states within 0.1 eV of the edge, that vertical distance falls to about 0.29 eV.", "The remaining notes are on the crystal's structure and ground state.", "Its volume ends 6% smaller than in the measured structure from which it began. The calculation leaves out thermal and zero-point expansion."], "on_the_method": {"known_error": "We have no test on crystals of molecules or on bands as narrow as its electrons' and holes', whose masses depend strongly on the functional, and whose real carriers often hop as small polarons."}}, "run_times": {"this_property": ["r²SCAN+rVV10 single point with band energies, 5 runs (64 atoms, 20 k-points): from 14 s (bands at 50 k-points) to 2.4 min (bands at 320 k-points) on 16 vCPUs, summing to 5.1 min.", "BoltzTraP2, band interpolation and Boltzmann transport (64 atoms, 4 bands, 222 irreducible k-points): 3 s on 4 vCPUs (AMD EPYC).", "Together these used 81 vCPU-minutes."]}}